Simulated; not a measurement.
{"formula": "BaCrO4", "space_group": "Pnma", "property": "electronic permittivity and Born charges", "method": {"name": "HSE06 perturbation theory, with the ions held, on the structure from r²SCAN", "program": "dft", "known_error": "In our tests of HSE06 on 19 crystals without moments, the electronic permittivity was typically 2% from the measured one, and at worst 35% too low."}, "notes": ["The indices and the reflectance, at normal incidence, hold well below the gap and above the vibrations, and the polarisability is by Clausius and Mossotti's relation. A single permittivity is a mean over directions, and the single index and the reflectance follow from the mean electronic permittivity. The principal indices are listed lowest first, and the birefringence is their spread.", "Tensors have x along a and y in the plane of a and b, and a Born tensor is that of the atom at its site's listed position, with a row for each direction of the field. An element's sites are numbered in the structure's order.", "The remaining notes are on the crystal's structure and ground state.", "In a chromate or an alkali metal's vanadate, the gap in r²SCAN can be too wide, as four were by 15 to 23% in our tests."], "caution": "Some of these results are doubtful; see the notes after them.", "structure": {"cell": {"a": 9.104, "b": 5.534, "c": 7.335}, "sites": [["Ba", "4c", 0.1836, 0.25, 0.1558], ["Cr", "4c", 0.058, 0.25, 0.6938], ["O", "4c", 0.1824, 0.25, 0.5335], ["O", "4c", 0.3908, 0.25, 0.8858], ["O", "8d", 0.0815, 0.0092, 0.8222]], "relaxed_in": "r²SCAN", "starting_structure": "a calculated one from the Materials Project"}, "values": {"electronic_permittivity": 3.31, "refractive_index": 1.82, "principal_refractive_indices": [1.816, 1.818, 1.824], "birefringence": 0.008, "reflectance_below_the_gap": 0.084, "electronic_polarisability_Å3_per_formula_unit": 9.59, "electronic_permittivity_tensor": [[3.33, 0, 0], [0, 3.3, 0], [0, 0, 3.3]], "born_charges_e": [{"site": "Ba", "mean": 2.94, "tensor": [[3.08, 0, -0.49], [0, 2.75, 0], [-0.36, 0, 2.99]]}, {"site": "Cr", "mean": 3.22, "tensor": [[3.18, 0, 0.23], [0, 3.3, 0], [-0.04, 0, 3.16]]}, {"site": "O1", "mean": -1.48, "tensor": [[-1.55, 0, 0.93], [0, -0.81, 0], [1.1, 0, -2.1]]}, {"site": "O2", "mean": -1.45, "tensor": [[-2.65, 0, 0.86], [0, -0.66, 0], [0.84, 0, -1.03]]}, {"site": "O3", "mean": -1.61, "tensor": [[-1.03, 0.16, -0.21], [0.13, -2.29, 0.94], [-0.12, 0.88, -1.51]]}]}, "measured": ["Measured: refractive index 1.96 (hashemite, at 589 nm, orthorhombic)."], "ground_state": {"method": "r²SCAN", "program": "dft", "energy_above_hull_meV_per_atom": 0, "magnetic_order": "none"}, "notes_on_the_results": {"notes": ["The structure's stability wasn't tested in HSE06. In r²SCAN a vibration at Γ is imaginary, at 35i cm⁻¹."]}, "run_times": {"this_property": ["HSE06 single point (24 atoms, 8 k-points): 17 s on 16 vCPUs (AMD EPYC).", "HSE06 DFPT permittivity and Born charges with their ground state (24 atoms, 8 k-points): 5.3 min on 16 vCPUs (AMD EPYC).", "Together these used 90 vCPU-minutes."]}}